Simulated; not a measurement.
{"formula": "C12H26Cl2N2O4Pd", "space_group": "P-1", "property": "relaxed structure and formation energy", "method": {"name": "r²SCAN+rVV10", "program": "dft", "known_error": "On molecular and organic crystals with hydrogen in our tests, none with a Hubbard U, it put 14 formation energies 0.1 eV per atom below their measured enthalpies, and made volumes 5% too small, on average. Its competing phases and elements may have used any of our builds. Put on one zero, their energies agreed within 0.13 meV per atom in nine of ten, but about one magnetic run in fifty ended in another state."}, "notes": ["The hull is built from a list of measured and predicted phases of these elements, in the same method. Most of those were relaxed by a learned potential and then loosely by DFT, which in a few left the potential's cell as it was.", "In our tests the cohesive energies of 22 transition metals missed by 0.4 eV per atom on average, and a compound carries its elements' errors in proportion.", "The formation energy leaves out zero-point energy, which matters with so much hydrogen, and in our tests those of compounds rich in N–H bonds lay 0.06 to 0.19 eV per atom below their measured enthalpies.", "The cohesive energy is relative to free atoms, and not to free molecules.", "An organic compound can lie far above the hull and still keep, since its bonds change only over high barriers.", "The groups are judged by their atoms' distances, and leave out bonds to metals.", "A label such as H1 counts that element's sites, in the structure's order.", "The formation energy is relative to N₂ molecules, H₂ molecules, fcc Pd (ferromagnetic in r²SCAN+rVV10, unlike the real metal; the moments lower that metal by about 10 meV per Pd atom), graphite, O₂ molecules and Cl₂ molecules.", "Our list of phases has no other structure of this formula, so none was compared.", "In a crystal of molecules, the gap in r²SCAN+rVV10 was typically 35 to 45% narrower than by G₀W₀ in our tests."], "values": {"formation_energy_eV_per_atom": -0.319, "energy_above_hull_meV_per_atom": 202, "cohesive_energy_eV_per_atom": 4.18, "band_gap_eV": 2.48, "gap_is_direct": false, "least_direct_gap_eV": 2.53, "density_g_per_cm3": 1.9, "volume_Å3_per_atom": 8.18, "magnetic_order": "none", "covalent_groups_of_non_metals_per_formula_unit": {"C12H26N2O4": 1}, "dimensions_of_bonding": 0, "is_polar": false, "nearest_neighbours_Å": {"N–H": 1.02, "H–C": 1.09, "C–O": 1.42, "N–Pd": 2.07, "Pd–Cl": 2.33}, "neighbours": {"N": "1 H at 1.02 Å, 2 C at 1.48 and 1.49 Å (C–N–C 109°) and 1 Pd at 2.07 Å", "H1, H2, H3, H4, H5, H6, H7, H8, H9, H11, H12 and H13": "1 C at 1.09 to 1.10 Å", "H10": "1 N at 1.02 Å, facing 1 Cl at 2.67 Å (N–H···Cl 127°)", "Pd": "2 N at 2.07 Å (180° apart) and 2 Cl at 2.33 Å [PdN₂Cl₂ square]", "C1, C2, C3 and C5": "2 H at 1.09 to 1.10 Å (108 to 109° apart), 1 O at 1.42 to 1.43 Å and 1 C at 1.50 to 1.52 Å (O–C–C 109 to 116°)", "C4 and C6": "2 H at 1.09 to 1.10 Å (107 to 109° apart), 1 N at 1.48 to 1.49 Å and 1 C at 1.50 to 1.52 Å (N–C–C 114 to 115°)", "O1 and O2": "2 C at 1.42 to 1.43 Å (112 to 114° apart)", "Cl": "1 Pd at 2.33 Å"}, "lowest_mixture_of_other_formulas": [{"formula": "CH4", "space_group": "I-43m", "share_of_atoms": 0.266, "formation_energy_eV_per_atom": -0.258, "structure_is_from": "the Materials Project"}, {"formula": "H2O", "space_group": "R-3", "share_of_atoms": 0.255, "formation_energy_eV_per_atom": -1.067, "structure_is_from": "the Materials Project"}, {"formula": "NH4Cl", "space_group": "P-43m", "share_of_atoms": 0.255, "formation_energy_eV_per_atom": -0.706, "structure_is_from": "the Materials Project"}, {"formula": "C", "share_of_atoms": 0.202}, {"formula": "Pd", "share_of_atoms": 0.021}], "energy_above_that_mixture_meV_per_atom": 202}, "measured": ["Measured at 100 K: a = 6.558 Å, b = 7.848 Å, c = 7.879 Å, α = 83.91°, β = 81.02° and γ = 87.77° (Arenaza-Corona et al., CrystEngComm, 2018; COD 7231569). The relaxed volume is 3.5% smaller. In the measured cell, the relaxed fractional coordinates put every atom but H within 0.06 Å of its measured place, and every H within 0.19 Å. A measured place of H is often rough, above all where it was found with X-rays, which hardly see H and put it too near the atom that it is bonded to.", "Measured: volume 8.47 Å³/atom (100 K, diffraction)."], "structure": {"cell": {"a": 6.521, "b": 7.73, "c": 7.763, "alpha": 84.04, "beta": 81.16, "gamma": 87.53}, "sites": [["N", "2i", 0.257, 0.8539, 0.9033], ["H", "2i", 0.0328, 0.5103, 0.6484], ["H", "2i", 0.0604, 0.022, 0.6346], ["H", "2i", 0.1168, 0.373, 0.8253], ["H", "2i", 0.1354, 0.6074, 0.9744], ["H", "2i", 0.205, 0.2923, 0.4445], ["H", "2i", 0.2003, 0.7322, 0.6863], ["H", "2i", 0.2669, 0.9784, 0.4644], ["H", "2i", 0.3253, 0.5374, 0.234], ["H", "2i", 0.3745, 0.3997, 0.555], ["H", "2i", 0.3781, 0.922, 0.9288], ["H", "2i", 0.4089, 0.6105, 0.9344], ["H", "2i", 0.41, 0.7559, 0.2087], ["H", "2i", 0.4565, 0.8071, 0.6738], ["Pd", "1a", 0, 0, 0], ["C", "2i", 0.07, 0.375, 0.6955], ["C", "2i", 0.2276, 0.9993, 0.6034], ["C", "2i", 0.2503, 0.3055, 0.573], ["C", "2i", 0.2694, 0.6774, 0.9962], ["C", "2i", 0.2854, 0.6729, 0.1894], ["C", "2i", 0.2918, 0.8393, 0.7112], ["O", "2i", 0.1053, 0.7296, 0.2981], ["O", "2i", 0.335, 0.145, 0.6404], ["Cl", "2i", 0.2215, 0.1768, 0.108]], "relaxed_in": "r²SCAN+rVV10", "before_relaxation": {"source": "a measured one from the Crystallography Open Database", "space_group": "P-1", "cell": {"a": 6.558, "b": 7.848, "c": 7.879, "alpha": 83.91, "beta": 81.02, "gamma": 87.77}, "sites": [["N", "2i", 0.2546, 0.8571, 0.9048], ["H", "2i", 0.0396, 0.4889, 0.6554], ["H", "2i", 0.0786, 0.0203, 0.6349], ["H", "2i", 0.1125, 0.3723, 0.8105], ["H", "2i", 0.1465, 0.6197, 0.983], ["H", "2i", 0.2033, 0.287, 0.4672], ["H", "2i", 0.2134, 0.7458, 0.6921], ["H", "2i", 0.2583, 0.9832, 0.4855], ["H", "2i", 0.3148, 0.5591, 0.2294], ["H", "2i", 0.3589, 0.3869, 0.5497], ["H", "2i", 0.3745, 0.9169, 0.9274], ["H", "2i", 0.3876, 0.6222, 0.9393], ["H", "2i", 0.3961, 0.7463, 0.2], ["H", "2i", 0.4352, 0.8181, 0.6781], ["Pd", "1a", 0, 0, 0], ["C", "2i", 0.0734, 0.372, 0.6968], ["C", "2i", 0.2263, 0.9998, 0.6072], ["C", "2i", 0.2508, 0.3029, 0.5749], ["C", "2i", 0.2676, 0.6817, 0.9956], ["C", "2i", 0.2821, 0.676, 0.1871], ["C", "2i", 0.2897, 0.8423, 0.7145], ["O", "2i", 0.1013, 0.7327, 0.2932], ["O", "2i", 0.3351, 0.1446, 0.642], ["Cl", "2i", 0.22, 0.1731, 0.1069]]}}, "notes_on_the_results": {"notes": ["DFT reaches this structure both by itself and after a learned potential has taken the relaxation's first steps. No distortion of lower symmetry was looked for, except any that an order of spins or orbitals brings, so the crystal may be unstable against one.", "The strongest bonds, judged by their lengths, form separate PdC₁₂O₄N₂H₂₆Cl₂ groups, and the shortest contact between those is H–H at 2.14 Å. Between atoms other than H it is C–O at 3.36 Å.", "No moments survive from a start with parallel spins.", "The band gap is indirect, from the zone-boundary point k = (0, 0.5, 0.5) to Γ. The least direct gap lies at Γ. Here k is in the reciprocal axes of the conventional cell."]}, "run_times": {"relaxation_and_ground_state": ["The learned potential PET-MAD, first guess at the structure, which DFT may not use (47 atoms): 33 s on 4 vCPUs (AMD EPYC).", "r²SCAN+rVV10 single point, 2 runs (47 atoms, 30 k-points, spin-polarised): 7 to 14 s each on 16 vCPUs (AMD EPYC).", "r²SCAN+rVV10 relaxation, 3 runs (47 atoms): from 18 s (3×3×3 k-mesh, 9 steps) to 23 s (30 k-points, 12 steps) on 16 vCPUs (AMD EPYC), summing to 63 s.", "r²SCAN+rVV10 single point with band energies, 2 runs (47 atoms, 36 k-points): 8 s (bands at 14 k-points) and 22 s (bands at 110 k-points) on 16 vCPUs (AMD EPYC).", "Together these used 33 vCPU-minutes."]}}